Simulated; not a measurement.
{"formula": "Ba2SrMg2", "space_group": "Cmmm", "property": "Bader charges", "method": {"name": "r²SCAN, with Bader's analysis of the density", "program": "our DFT code", "known_error": "In our tests on over 100 crystals, our DFT code's and VASP's mean charges of an element differed by 0.01 e in the median, and by about 0.3 e at most, in perchlorates, where our DFT code's match a calculation with all the electrons."}, "notes": ["A Bader charge is not an oxidation state: in a salt it's usually smaller, and in an alloy it also counts how the atoms share the space.", "Our own script averages the atoms' charges, and gives any maximum of the density on a bond between two like atoms of a non-metal or metalloid to those atoms.", "Electrons between the atoms, as in an electride, count as an atom's unless the density has a maximum there."], "structure": {"cell": {"a": 4.367, "b": 24.769, "c": 4.17}, "sites": [["Ba", "4i", 0, 0.1711, 0], ["Sr", "2a", 0, 0, 0], ["Mg", "4j", 0, 0.4195, 0.5]], "relaxed_in": "r²SCAN", "starting_structure": "a calculated one from the Alexandria database"}, "values": {"mean_charges_e": {"Ba": 0.67, "Sr": 1.13, "Mg": -1.23}, "mean_basin_volumes_Å3": {"Ba": 47.9, "Sr": 25.8, "Mg": 52.0}}, "ground_state": {"method": "r²SCAN", "program": "our DFT code", "energy_above_hull_meV_per_atom": 59, "magnetic_order": "none"}, "run_times": {"this_property": ["Our DFT code, r²SCAN single point with Bader charges (5 atoms, 384 k-points): 16 s on 4 vCPUs (AMD EPYC)."]}}